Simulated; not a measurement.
{"formula": "CaTiSiO5", "space_group": "C2/c", "property": "point defect", "of": {"defect": "La on Ca's site"}, "method": {"name": "r²SCAN supercell at one k-point, searched from several starting structures in PBEsol, corrected for its size, and set against HSE06's band edges", "program": "VASP 6.6.1, with our DFT code for the band edges and the permittivity, and pydefect 0.10.1 for the correction"}, "notes": ["Charges from +1 to −1 were calculated, in a supercell of 80 atoms whose images lie 9.9 Å apart. There, at one mean-value k-point, away from Γ, VASP relaxed ten defect structures with PBEsol, and then, with r²SCAN, the best at each charge that the defect held. A relaxation stops, often at its first step in the second functional, once it is predicted to gain under 4 meV more in the first or 8 meV in the second, and that gain is counted. One that runs out of steps may have up to 50 meV left. The size correction (after Kumagai and Oba) uses a static permittivity of 13 to 191 by axis.", "Only the nearest neighbours are listed, so longer bonds may be left out. In such a compound of Ti, HSE06's gap may be too wide as well as too narrow, and the levels' depths err with it. The edges' error also passes into the formation energies of charged states, and of those with a shallow or localised carrier.", "The remaining notes are on the crystal's structure and ground state.", "A measured crystal that otherwise matches it is reported with a distortion to a lower symmetry, which the calculated one lacks.", "In a wide-gap oxide of Ti, V, Nb, Ta, Mo or W, the gap in r²SCAN is typically 0 to 15% below the measured edge of absorption, by our tests."], "caution": "Some of these results are doubtful; see the notes after them.", "values": {"host_band_gap_eV": 4.69, "stable_charges": [1, 0], "further_charges_may_be_stable": true, "transition_levels": [{"charges": "+1/0", "above_valence_band_eV": 3.93, "below_conduction_band_eV": 0.75, "kind": "electron localised at the defect"}], "formation_energy_with_fermi_level_at_valence_band_top_eV": {"+1": -4.0, "0": -0.07}, "formation_energy_with_fermi_level_in_mid_gap_eV": -1.66, "growth_for_these_energies": {"favours_the_defect": "most", "chemical_potentials_from_elements_at_0_K_eV": {"La": -3.72, "Ca": -3.1}, "in_equilibrium_with": ["solid La₂Si₂O₇ from the Materials Project", "solid Ca₃Ti₂Si₃O₁₂ from the Materials Project", "solid La₄Ti₉Si₄O₃₀ from the Materials Project"]}, "unpaired_electrons": {"+1": 0, "0": 1}, "capture_of_a_carrier": {"charge_before": 0, "captures": "hole", "zero_phonon_line_eV": 3.93, "relaxation_energy_eV": 0.94, "mean_phonon_energy_meV": 94, "huang_rhys_factor": 10.0, "classical_barrier_to_nonradiative_capture_eV": 2.39, "emission_peak_if_radiative_eV": 3.0, "emission_width_at_300_K_eV": 0.72}}, "structure": {"cell": {"a": 6.574, "b": 8.697, "c": 7.038, "beta": 113.81}, "sites": [["Ca", "4e", 0, 0.3296, 0.25], ["Ti", "4a", 0, 0, 0], ["Si", "4e", 0, 0.681, 0.25], ["O", "4e", 0, 0.0702, 0.25], ["O", "8f", 0.1013, 0.2125, 0.6169], ["O", "8f", 0.1853, 0.4352, 0.9102]], "relaxed_in": "r²SCAN", "starting_structure": "a calculated one from the Materials Project"}, "ground_state": {"method": "r²SCAN", "program": "our DFT code", "energy_above_hull_meV_per_atom": 0, "magnetic_order": "none"}, "notes_on_the_results": {"notes": ["Aligned by the mean electrostatic potential, HSE06's valence-band top lies 0.75 eV below r²SCAN's, and its conduction-band bottom 0.48 eV above r²SCAN's, whose gap is 3.46 eV with the supercell's settings. Unless it is said below, a deep level stays put while those edges move, so its depth changes by that edge's shift.", "At the level (+1/0) the electron is localised on a single Ti (one with 6 O neighbours). Its energy is taken from the orbital that it fills, in the distorted cell with that orbital empty, since r²SCAN would spread it out, and moves with the conduction-band bottom from r²SCAN to HSE06. It isn't known whether the defect can turn negative, since no starting structure put a second electron into the first one's distortion.", "At a charge of +1, it has 7 O at 2.31 to 2.61 Å, where Ca had 7 O at 2.26 to 2.60 Å. At a charge of 0 the defect has the localised electron. 88% of its orbital is on one Ti. The Ti's 6 bonds to O, of 1.85 to 2.07 Å, lengthen by between 0.04 and 0.10 Å.", "At a charge of 0 the defect can capture a hole from the valence-band top, which frees 3.93 eV. The atoms then move, by 1.6 amu^½ Å in mass-weighted distance, and give 0.94 eV to phonons, so the emission peaks at 3.00 eV. Of that relaxation, 0.39 eV is the correction for the cell's size, mostly for the ions' polarisation beyond it. The motion and its forces are only those within the cell. By the forces that set off that motion, the phonons' mean energy is 94 meV, and so the Huang–Rhys factor is 10. That makes the band 0.70 eV wide at half its height in the cold, and 0.72 eV at 300 K. The two states' parabolas cross 2.4 eV up, which is the classical barrier to capture without light. Any error in HSE06's gap passes into these energies. Stiff modes rule the phonons' mean energy, so the Huang–Rhys factor is a lower bound. The hole is taken from its band's edge, though by this method it first traps itself in this crystal, by 0.99 eV, which would lower the zero-phonon line by as much. In our tests in GaN, this method's emission peaks were 0.15 to 0.9 eV too low.", "Where La has a partly filled d or f shell, its levels are less sure, since r²SCAN misplaces such a shell. At a charge of −1 the extra electrons spread widely from each of the search's usual starting structures that settled in PBEsol, whose conduction band lies too low. A DX centre isn't ruled out.", "By this method an electron also traps itself in the perfect crystal, by 0.60 eV, so no more than the rest of its depth binds it to the defect.", "O₂ is taken as no richer than at 1000 K and 1 bar, and all else is at 0 K. With the Fermi level less than 4.00 eV above the valence-band top its energy is below zero, so it would form until it had pushed the Fermi level back. When neutral it costs about nothing, so it mixes freely with the host."], "on_the_method": {"known_error": "Twenty donors' levels were 0.15 eV from measured ones on average, but the seven deeper than 0.1 eV were 0.4 off and the worst 1.4; formation energies were 0.5 eV off for Schottky and Frenkel pairs, nearly all in halides, and a like calculation of neutral oxygen vacancies was 0.8 eV off."}}, "run_times": {"this_property": ["Our DFT code, r²SCAN single point (16 atoms, 48 k-points): 8 s on 4 vCPUs (AMD EPYC).", "Our DFT code, HSE06 single point with band energies (16 atoms, 30 k-points, bands at 5 k-points): 61 s on 16 vCPUs (AMD EPYC).", "Our DFT code, r²SCAN single point with band energies (16 atoms, 120 k-points, bands at 4 k-points): 12 s on 4 vCPUs (AMD EPYC).", "Our DFT code, r²SCAN DFPT Γ-point phonons, permittivity and Born charges with their ground state (16 atoms, 48 k-points, further k-points of its own for the field's response): 27 s on 16 vCPUs (AMD EPYC).", "Our DFT code, r²SCAN DFPT Γ-point phonons with their ground state (16 atoms, 245 k-points): 56 s on 16 vCPUs (AMD EPYC).", "pydefect, finite-size charge corrections, 16 runs: 3 to 5 s each on 4 vCPUs (AMD EPYC), summing to 69 s.", "Its runs, timed or not, include those on the perfect crystal, and any on an element, but not those behind its hull of competing phases."]}}